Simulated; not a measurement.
{"formula": "KRaEuWO6", "space_group": "F-43m", "property": "Bader charges", "method": {"name": "r²SCAN, with Bader's analysis of the density", "program": "our DFT code", "known_error": "In our tests on over 100 crystals, our DFT code's and VASP's mean charges of an element differed by 0.01 e in the median, and by about 0.3 e at most, in perchlorates, where our DFT code's match a calculation with all the electrons."}, "notes": ["A Bader charge is not an oxidation state: in a salt it's usually smaller, and in an alloy it also counts how the atoms share the space.", "Our own script averages the atoms' charges, and gives any maximum of the density on a bond between two like atoms of a non-metal or metalloid to those atoms.", "The values leave out spin–orbit coupling.", "The remaining notes are on the crystal's structure and ground state.", "Nearly all the compounds of Ra from which the hull is built are copies of like elements' compounds, so a missing competing phase is likelier than usual.", "r²SCAN puts Eu's filled 4f levels too high, which narrows the gap of a compound of divalent Eu or closes it, and its volume can be 5% too small. It also binds trivalent Eu too weakly, by about 0.6 eV for each Eu atom beyond its usual error, in our test against measurement.", "Beside the open 4f shell of trivalent Ce, Eu or Yb, the gap in r²SCAN usually opens at the 4f levels, and was 4 to 8 times too narrow in our tests on five oxides.", "r²SCAN can choose the wrong magnetic order, or give one to a crystal that really has none."], "caution": "The crystal's structure or ground state is in some doubt; see the notes after the results.", "values": {"mean_charges_e": {"K": 0.85, "Ra": 1.64, "Eu": 2.09, "W": 3.15, "O": -1.29}, "mean_basin_volumes_Å3": {"K": 17.9, "Ra": 25.5, "Eu": 14.7, "W": 8.6, "O": 14.2}}, "structure": {"cell": {"a": 8.468}, "sites": [["K", "4a", 0, 0, 0], ["Ra", "4b", 0.5, 0.5, 0.5], ["Eu", "4c", 0.25, 0.25, 0.25], ["W", "4d", 0.75, 0.75, 0.75], ["O", "24g", 0.5222, 0.25, 0.25]], "relaxed_in": "r²SCAN", "starting_structure": "a guess, made by putting other elements into another crystal's structure, with its cell estimated from like compounds, by learned potentials and a fit to DFT's volumes"}, "ground_state": {"method": "r²SCAN", "program": "our DFT code", "energy_above_hull_meV_per_atom": 1, "magnetic_order": "ferromagnetic", "kind_of_order_is_decided_in_this_method": false}, "notes_on_the_results": {"notes": ["The remaining notes are on the crystal's structure and ground state.", "Its Eu has a moment of about 6 μB, which marks it as trivalent, or nearly so. The real trivalent ion has no moment in its ground state, since its orbital moment, which is left out here, cancels its spin. r²SCAN also puts its one empty majority-spin 4f level at or just above the Fermi level, which closes any real gap or makes it far too narrow.", "The magnetic order is undecided, since the lowest states are too close to rank with confidence.", "A distortion to a lower symmetry strains the crystal by up to 0.4%, which is averaged out in the structure that is given."]}, "run_times": {"this_property": ["Our DFT code, r²SCAN single point with Bader charges (10 atoms, 7×7×7 k-mesh, spin-polarised): 2.6 min on 4 vCPUs (Intel Xeon)."]}}